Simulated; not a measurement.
{"formula": "Rb2NiMnCl6", "space_group": "R-3m", "property": "effective masses", "method": {"name": "r²SCAN+U+rVV10 without spin–orbit coupling or phonons, as the bare bands' conductivity masses, averaged over each edge's carriers at 300 K", "program": "The DFT code and BoltzTraP2 26.3.1", "known_error": "We have no test on magnets, whose masses depend strongly on the functional and the U."}, "notes": ["A carrier's mass is the harmonic mean over directions.", "The distance to the next band is the least at one k-point, among the states within 0.1 eV of the edge.", "A density-of-states mass is that of one band with both spins which would hold as many carriers.", "The moments are held in their order, which a real crystal may have lost at 300 K. Another order, even of nearly the same energy, can halve or double a heavy mass.", "Values are capped at 50 mₑ. A heavier mass is only rough, and the interpolation's noise can make it far too light.", "These masses can depend strongly on the U, and with the same U two codes differed by a quarter in one of our tests. Real carriers in such a crystal may hop as small polarons, which are left out.", "Coordinates of k are in the reciprocal axes of the conventional cell.", "The remaining notes are on the crystal's structure and ground state.", "In our tests on five chlorides and bromides, the gap in r²SCAN with a U was up to 1.5 eV too narrow.", "r²SCAN+U+rVV10 can choose the wrong magnetic order, or give one to a crystal that really has none."], "structure": {"cell": {"a": 6.982, "c": 34.898}, "sites": [["Rb", "6c", 0, 0, 0.1257], ["Rb", "6c", 0, 0, 0.2912], ["Ni", "3a", 0, 0, 0], ["Ni", "3b", 0, 0, 0.5], ["Mn", "6c", 0, 0, 0.4129], ["Cl", "18h", 0.161, 0.839, 0.4589], ["Cl", "18h", 0.1624, 0.8376, 0.04]], "relaxed_in": "r²SCAN+U+rVV10 (U = 2.4 eV on Ni and 1.7 eV on Mn)", "starting_structure": "a calculated one from the Alexandria database"}, "values": {"electron_mass_mₑ": 2.0, "electron_masses_by_direction_mₑ": {"in the ab plane": 1.4, "along c": "over 50"}, "electron_density_of_states_mass_mₑ": 3.1, "effective_density_of_conduction_states_at_300_K_per_cm3": 1.3e+20, "conduction_bottom_at": "zone-boundary point k = (0, 0.5, 1)", "distance_to_the_next_conduction_band_of_its_spin_eV": 0.26, "distance_to_the_conduction_bottom_of_the_other_spin_eV": 2.05, "hole_mass_mₑ": 2.9, "hole_masses_by_direction_mₑ": {"in the ab plane": 2.3, "along c": 5.5}, "hole_density_of_states_mass_mₑ": 5.0, "effective_density_of_valence_states_at_300_K_per_cm3": 2.8e+20, "valence_top_at": "zone-boundary point k = (0.5, 0, 0.5)", "distance_to_the_next_valence_band_of_its_spin_eV": 0.0, "distance_to_the_valence_top_of_the_other_spin_eV": 0.47}, "ground_state": {"method": "r²SCAN+U+rVV10", "program": "dft", "energy_above_hull_meV_per_atom": 7, "magnetic_order": "ferrimagnetic"}, "notes_on_the_results": {"notes": ["Electrons, whose edge lies at the zone-boundary point k = (0, 0.5, 1): 1.35 mₑ in the ab plane and 69 along c, with a harmonic mean of 2.01. Their density-of-states mass, that of one band with both spins which would hold as many carriers as all their valleys do, is 3.05 mₑ. At the edge's own wavevector, the next band of its spin lies 0.38 eV higher. Among the states within 0.1 eV of the edge, that vertical distance falls to about 0.26 eV. The other spin's edge lies about 2.05 eV higher."]}, "run_times": {"this_property": ["r²SCAN+U+rVV10 single point with band energies, 6 runs (20 atoms, 98 k-points, spin-polarised): from 26 s (bands at 16 k-points) to 2.8 min (bands at 320 k-points) on 16 vCPUs (Intel Xeon), summing to 8.6 min.", "BoltzTraP2, band interpolation and Boltzmann transport (20 atoms, 10 bands, 405 irreducible k-points): 8 s on 4 vCPUs (AMD EPYC).", "Together these used 2.3 vCPU-hours."]}}